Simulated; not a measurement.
{"formula": "TiNbCP", "space_group": "P6_3mc", "property": "plasma frequency and Fermi velocity", "method": {"name": "r²SCAN", "program": "The DFT code and BoltzTraP2 26.3.1", "known_error": "In our tests on 28 metals, its plasma frequencies missed the measured ones by 13% in the median and were mostly too high, most of all in the magnets Fe and FeSn, at 1.7 and 2.6 times the measured."}, "notes": ["BoltzTraP2 interpolated the bands from 1078 irreducible k-points. The sums over the Fermi surface are at 300 K, without spin–orbit coupling. The plasma frequency is Drude's, unscreened. All electrons are taken to have one mean free path λ, which isn't calculated. Correlations that make electrons heavier are left out."], "structure": {"cell": {"a": 3.242, "c": 11.496}, "sites": [["Ti", "2b", "1/3", "2/3", 0], ["Nb", "2b", "1/3", "2/3", 0.2976], ["C", "2a", 0, 0, 0.4043], ["P", "2b", "1/3", "2/3", 0.6476]], "relaxed_in": "r²SCAN", "starting_structure": "a calculated one from the Open Quantum Materials Database"}, "values": {"plasma_frequency_eV": 2.75, "rms_fermi_velocity_1e5_m_per_s": 4.31, "resistivity_times_mean_free_path_1e-16_ohm_m2": 30.6, "lowest_plasma_frequency_eV": 2.71, "highest_plasma_frequency_eV": 2.83, "resistivity_times_mean_free_path_along_best_axis_1e-16_ohm_m2": 29.8, "resistivity_times_mean_free_path_along_worst_axis_1e-16_ohm_m2": 32.3}, "ground_state": {"method": "r²SCAN", "program": "dft", "energy_above_hull_meV_per_atom": 0, "magnetic_order": "none"}, "notes_on_the_results": {"notes": ["The plasma frequency is 2.71 eV in the ab plane and 2.83 along c, with a root mean square of 2.75. On their own k-mesh, these sums have 0.20 states per eV and atom at the Fermi level.", "The resistivity times λ is 29.8 × 10⁻¹⁶ Ω m² in the ab plane and 32.3 along c, with a harmonic mean of 30.6."]}, "run_times": {"this_property": ["r²SCAN single point with band energies, 2 runs (8 atoms, 576 k-points): 22 s (bands at 176 k-points) and 25 s (bands at 72 k-points) on 4 vCPUs (AMD EPYC).", "r²SCAN single point with band energies, 5 runs (8 atoms, 576 k-points): from 11 s (bands at 320 k-points) to 34 s (bands at 1,078 k-points) on 16 vCPUs (AMD EPYC), summing to 99 s.", "BoltzTraP2, band interpolation and Boltzmann transport, 4 runs (8 atoms, 7 bands): from 5 s (400 irreducible k-points) to 11 s (1,078 irreducible k-points) on 4 vCPUs (Intel Xeon), summing to 28 s.", "Together these used 31 vCPU-minutes."]}}